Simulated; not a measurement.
{"material": "amorphous Si₆₃P₂₅Y₁₂ oxide", "family": "silicate glasses and oxynitrides", "design": {"base": "Si", "second": "Y", "second_percent": 12, "third": "P", "third_percent": 25, "fourth": null, "fourth_percent": 0, "nitrogen": 0}, "nominal_atomic_percent": {"O": 67.37, "P": 8.16, "Si": 20.55, "Y": 3.92}, "method": "One cell of this glass, which learned potentials quenched from the melt and DFT then relaxed. One cell's values scatter about the glass's. Springs kept the hot anions from pairing. So fast a quench leaves more disorder than a real glass has, and the composition may really crystallise or unmix. VASP then calculated the cells in r²SCAN+rVV10 at one k-point, without spin. A cell counts as relaxed if no force is over 0.15 eV/Å. A learned potential proposes how the ions follow a strain or a field, and directions in which it slides are pinned. That can leave one cell's modulus a fifth too high. The moduli are Voigt's averages, an upper bound. Neighbours are counted within 1.32 times the cation's usual distance to its three nearest anions, and their means are over the cations. The mean bond length averages each kind of bond's median. The formation energy is from the elements' crystals and molecules, whose runs had their own cutoff and k-meshes, with no correction. The electrons' responses are plain r²SCAN's. The spectrum is of independent electrons on a finer mesh, with the empty bands raised by HSE06's shift. Tauc's line is fitted where α is 30,000 to 200,000 per cm, and no gap is given where it ends well below the cells' lowest transitions. The index is at 633 nm, from ε∞ in a finite field, with that spectrum's dispersion.", "check_against_measurements": {"summary": "Against measurements on dense films and bulk glasses of oxides and oxynitrides, this method's mean error, and its root-mean-square error in a change, were: density 1% low and 5% (45 cases); Young's modulus 18% low and 21% (29 cases); index 1% high and 3% (34 cases); dielectric constant κ 3% low and 37% (76 cases); Tauc gap 13% low and 23% (31 cases, and 1 with no value). Over amorphous materials of all sorts, they were 1% high and 2% for 50 bond lengths, and 1% high and 13% for 53 coordination numbers. No formation energy or thermal conductivity was compared.", "properties": {"density": {"bar": "met", "least_change_taken_as_resolved": "12%"}, "Young's modulus": {"bar": "missed, with an error in a change of 21% (23% among films), against a bar of 11% and 64% for predicting no change", "least_change_taken_as_resolved": "26%"}, "refractive index": {"bar": "missed, with an error in a change of 4.1% among films, against a bar of 3.5% and 19% for predicting no change", "least_change_taken_as_resolved": "7%"}, "dielectric constant κ": {"bar": "missed, with an error in a change of 37% (45% among films), against a bar of 15% and 90% for predicting no change", "least_change_taken_as_resolved": "57%"}, "Tauc gap": {"bar": "missed, with an error in a change of 23%, against a bar of 9% and 39% for predicting no change", "least_change_taken_as_resolved": "26%"}, "mean bond length": {"bar": "missed, with an error in a change of 2.7% among films, against a bar of 2% and 22% for predicting no change", "least_change_taken_as_resolved": "4%"}, "mean coordination number": {"bar": "missed, with an error in a change of 13% (15% among films), against a bar of 10% and 69% for predicting no change", "least_change_taken_as_resolved": "17%"}}}, "atoms_in_the_cell": {"O": 66, "P": 8, "Si": 20, "Y": 4}, "density_g_per_cm3": 2.604, "youngs_modulus_gpa": 50.011, "mean_coordination": 4.188, "mean_bond_length_angstrom": 1.708, "formation_energy_ev_per_atom": -2.894, "bulk_modulus_gpa": 30.747, "shear_modulus_gpa": 20.348, "failures": [], "structure_from_the_learned_potential": {"cubic_cell_side_angstrom": 11.19, "positions_angstrom": {"O": [[0.453, 5.924, 8.385], [2.565, 6.902, 0.19], [3.591, 4.717, 10.162], [6.872, 7.508, 1.351], [4.521, 5.416, 4.581], [6.116, 0.619, 6.035], [1.414, 0.856, 1.561], [4.073, 1.9, 8.965], [8.337, 2.112, 2.404], [0.162, 0.551, 6.535], [10.59, 3.711, 8.744], [2.668, 6.556, 3.119], [4.555, 8.379, 0.965], [6.14, 8.115, 8.858], [7.499, 0.655, 8.332], [8.742, 0.127, 6.015], [10.361, 10.195, 10.808], [2.248, 0.331, 8.128], [5.222, 10.56, 9.423], [3.754, 10.947, 2.322], [4.428, 5.13, 1.081], [2.417, 1.592, 5.862], [5.851, 0.49, 0.768], [9.492, 2.425, 6.882], [4.258, 9.137, 7.325], [9.208, 6.534, 4.83], [9.622, 5.271, 7.087], [8.661, 1.615, 0.015], [10.465, 2.727, 1.266], [9.587, 7.808, 0.094], [1.799, 1.672, 10.17], [1.901, 2.81, 7.978], [9.404, 5.829, 9.537], [0.103, 8.372, 9.226], [0.54, 7.178, 1.631], [0.691, 3.473, 5.814], [3.641, 8.451, 9.683], [7.915, 7.202, 7.093], [3.14, 3.977, 6.186], [7.518, 2.427, 4.815], [7.136, 9.604, 6.962], [1.746, 4.49, 1.038], [5.179, 7.469, 3.192], [2.904, 3.481, 3.584], [8.677, 8.809, 9.075], [0.195, 5.432, 3.536], [5.071, 2.847, 4.964], [10.518, 7.699, 6.806], [1.919, 7.855, 7.304], [10.754, 10.23, 4.586], [10.234, 9.072, 2.442], [8.161, 3.145, 8.953], [8.364, 4.064, 0.819], [5.836, 0.847, 3.434], [2.231, 10.077, 5.929], [6.061, 9.644, 2.46], [3.503, 7.853, 5.2], [1.449, 9.819, 2.905], [2.326, 9.635, 0.508], [6.034, 5.539, 10.346], [10.152, 1.358, 8.992], [5.517, 3.163, 10.986], [0.556, 7.923, 4.097], [9.328, 6.474, 2.248], [10.067, 1.817, 4.441], [9.132, 4.183, 3.688]], "P": [[5.015, 4.55, 10.878], [8.911, 2.668, 1.052], [0.131, 9.367, 3.577], [10.269, 5.184, 8.501], [9.4, 2.533, 8.433], [1.948, 3.02, 6.415], [2.615, 1.676, 8.916], [5.722, 8.239, 1.953]], "Si": [[9.973, 1.14, 5.95], [9.738, 5.632, 3.613], [8.772, 2.623, 3.879], [1.731, 0.269, 6.576], [4.853, 9.164, 8.849], [7.473, 8.466, 8.023], [2.273, 10.7, 1.763], [0.493, 7.525, 7.921], [3.218, 8.366, 0.015], [2.902, 5.336, 0.383], [7.369, 0.018, 6.908], [6.098, 1.638, 4.799], [9.972, 8.897, 10.03], [5.379, 11.177, 2.154], [10.205, 7.695, 1.571], [3.922, 3.907, 4.718], [2.997, 8.732, 6.459], [1.093, 6.726, 3.084], [3.973, 6.824, 4.07], [9.277, 6.736, 6.418]], "Y": [[10.98, 0.995, 10.935], [1.228, 2.986, 2.44], [7.928, 5.997, 0.008], [6.172, 1.24, 9.943]]}}, "structure_relaxed_by_dft": {"cubic_cell_side_angstrom": 11.231, "positions_angstrom": {"O": [[0.46, 5.942, 8.401], [2.573, 6.931, 0.15], [3.666, 4.762, 10.154], [6.89, 7.493, 1.368], [4.495, 5.429, 4.591], [6.132, 0.659, 6.064], [1.434, 0.821, 1.542], [4.078, 1.838, 9.095], [8.414, 2.122, 2.425], [0.118, 0.539, 6.597], [10.637, 3.732, 8.759], [2.669, 6.604, 3.125], [4.577, 8.368, 0.96], [6.148, 8.115, 8.855], [7.525, 0.739, 8.356], [8.749, 0.14, 6.046], [10.358, 10.218, 10.817], [2.243, 0.345, 8.16], [5.313, 10.58, 9.417], [3.778, 10.956, 2.332], [4.426, 5.142, 1.064], [2.342, 1.619, 5.901], [5.863, 0.485, 0.783], [9.49, 2.433, 6.944], [4.265, 9.182, 7.339], [9.252, 6.56, 4.847], [9.647, 5.308, 7.125], [8.695, 1.612, 0.041], [10.525, 2.711, 1.262], [9.636, 7.823, 0.099], [1.772, 1.658, 10.214], [1.994, 2.828, 8.053], [9.471, 5.843, 9.579], [0.092, 8.385, 9.256], [0.551, 7.198, 1.641], [0.659, 3.554, 6.009], [3.673, 8.514, 9.715], [7.946, 7.263, 7.082], [3.146, 3.962, 6.195], [7.512, 2.456, 4.797], [7.153, 9.684, 7.042], [1.75, 4.504, 0.924], [5.176, 7.491, 3.196], [2.838, 3.527, 3.591], [8.692, 8.792, 9.116], [0.199, 5.472, 3.563], [5.032, 2.824, 4.892], [10.564, 7.718, 6.828], [1.925, 7.896, 7.33], [10.823, 10.321, 4.556], [10.296, 9.107, 2.439], [8.22, 3.2, 9.035], [8.438, 4.064, 0.838], [5.878, 0.794, 3.455], [2.218, 10.128, 5.969], [6.081, 9.643, 2.436], [3.501, 7.895, 5.21], [1.473, 9.834, 2.904], [2.349, 9.65, 0.506], [6.099, 5.563, 10.428], [10.183, 1.389, 9.047], [5.551, 3.191, 11.029], [0.552, 7.976, 4.112], [9.376, 6.501, 2.261], [10.086, 1.853, 4.508], [9.163, 4.211, 3.709]], "P": [[5.061, 4.579, 10.919], [8.969, 2.666, 1.069], [0.145, 9.416, 3.577], [10.318, 5.204, 8.525], [9.432, 2.562, 8.492], [1.938, 3.049, 6.494], [2.619, 1.659, 8.981], [5.738, 8.232, 1.952]], "Si": [[9.982, 1.155, 6.002], [9.783, 5.656, 3.631], [8.805, 2.651, 3.91], [1.694, 0.273, 6.614], [4.884, 9.192, 8.854], [7.491, 8.495, 8.047], [2.297, 10.708, 1.764], [0.5, 7.548, 7.945], [3.246, 8.389, 0.002], [2.921, 5.366, 0.314], [7.378, 0.056, 6.949], [6.104, 1.642, 4.796], [9.995, 8.897, 10.059], [5.407, 11.18, 2.169], [10.257, 7.721, 1.576], [3.894, 3.917, 4.711], [2.998, 8.776, 6.475], [1.092, 6.768, 3.108], [3.972, 6.855, 4.084], [9.313, 6.768, 6.436]], "Y": [[11.004, 0.957, 10.968], [1.305, 2.969, 2.295], [8.007, 5.994, 0.022], [6.184, 1.239, 10.004]]}}, "run_times": ["melt and quench on the learned potential PET-MAD-S 1.6 (with VASP's single points, to correct its pressure), 6 runs (98 to 101 atoms): 3,798 to 5,351 s each on 4 vCPUs (Intel Xeon).", "r²SCAN+rVV10 relaxation in VASP, 6 runs (98 to 101 atoms): 334 to 655 s each on 16 vCPUs (AMD EPYC, Intel Xeon).", "r²SCAN response to a field in VASP, 4 runs (98 to 101 atoms): 785 to 2,139 s each on 16 vCPUs (AMD EPYC, Intel Xeon).", "r²SCAN+rVV10 force constants in VASP, 4 runs (98 to 101 atoms): 481 to 1,656 s each on 16 vCPUs (AMD EPYC, Intel Xeon).", "r²SCAN+rVV10 elastic constants in VASP, 6 runs (98 to 101 atoms): 756 to 1,410 s each on 16 vCPUs (AMD EPYC, Intel Xeon).", "HSE06 levels in VASP, 4 runs (98 to 101 atoms): 105 to 289 s each on 16 vCPUs (AMD EPYC, Intel Xeon).", "r²SCAN optical spectrum in VASP, 4 runs (98 to 101 atoms): 395 to 643 s each on 16 vCPUs (AMD EPYC, Intel Xeon).", "r²SCAN response to a field in VASP (again, by damped steps, as the Born charges had missed their sum rule), 3 runs (98 to 101 atoms): 1,136 to 1,447 s each on 16 vCPUs (AMD EPYC, Intel Xeon)."]}